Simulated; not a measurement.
{"formula": "FeAl2Si2", "space_group": "C2/m", "property": "a calculation that gave no result", "of": {"calculation": "the phonons' Boltzmann equation", "settings": {"functional": "r2SCAN", "temperature": 300, "grain": 100}}, "method": {"name": "the phonons' Boltzmann equation, for the crystal as relaxed in r²SCAN", "program": "dft"}, "notes": ["The remaining notes are on the crystal's structure and ground state.", "r²SCAN puts the magnetic metals Cr, Fe and Co too low in energy beside many of their compounds, so one that has been made can seem unstable, most of all where that element is among its competing phases.", "r²SCAN can give a metal moments that are too large, or that the real one lacks, and can choose the wrong order."], "caution": "The crystal's structure or ground state is in some doubt; see the notes after the results.", "structure": {"cell": {"a": 8.673, "b": 3.424, "c": 10.131, "beta": 112.24}, "sites": [["Fe", "4i", 0.1967, 0, 0.3121], ["Al", "4i", 0.305, 0, 0.8728], ["Al", "4i", 0.4766, 0, 0.3067], ["Si", "4i", 0.0352, 0, 0.8988], ["Si", "4i", 0.1569, 0, 0.5311]], "relaxed_in": "r²SCAN", "starting_structure": "a calculated one from the Alexandria database"}, "ground_state": {"method": "r²SCAN", "program": "dft", "energy_above_hull_meV_per_atom": 128, "magnetic_order": "antiferromagnetic", "kind_of_order_is_decided_in_this_method": false}, "notes_on_the_results": {"notes": ["The conductivity isn't settled, since in 7 of the 35 pairs of displaced supercells the electrons settled with other magnetic moments than the crystal's at rest. The supercells have other k-points and another smearing than the ground state, which can change a metal's moments too.", "The remaining notes are on the crystal's structure and ground state.", "In the search of magnetic orders, one start lost its moments as it relaxed, and ended about 71 meV per atom below the ground state that is given, in another structure. So the crystal has a lower form."]}, "run_times": {"this_calculation": ["Drawing of randomly displaced supercells: 2 s on 4 vCPUs (AMD EPYC).", "r²SCAN single point, 74 runs (spin-polarised): from 75 s (60 atoms, 3×3×3 k-mesh) to 5.2 min (100 atoms, 28 k-points) on 16 vCPUs (AMD EPYC), summing to 3.1 h.", "Together these used 50 vCPU-hours."]}}